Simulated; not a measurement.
{"material": "amorphous SiO₂/largely crystalline HfO₂ with an oxide layer of 50% Be and 50% V", "family": "dipole layers between amorphous silica and largely crystalline hafnia", "design": {"dopant": "V", "codopant": "Be", "share": 50}, "added_cations_1e14_per_cm2": {"Be": 3.63, "V": 3.63}, "method": "Learned potentials made this structure. NEP89 quenched the two films, and PET-MAD relaxed them, and then, with every mass set to 25 u, melted the middle of the stack at 5000 K, held it at 3200 K for 4.5 ps, cooled it to 1400 K in 9 ps and then to 100 K, and relaxed it. r²SCAN at 500 eV (PAW, Γ point, dipole correction) then relaxed it for up to 12 steps, towards 0.12 eV/Å. Atoms tagged 0 stayed where the potentials put them, and those tagged 2 moved as one body. The undoped stacks' and crystalline oxides' values were calculated beforehand in the DFT code, with the same PAW files. A threshold shift is the vacuum step of a blank, which is the same stack with a layer of HfO₂, less this stack's.", "check_against_measurements": "This method missed its check: for six elements, differences between mean shifts were 0.32 V off, where 0.25 was allowed and predicting no change gives 0.44. That supports a large change's direction, and not its size. The other quantities are unchecked. No measured shift was compared for Be. No measured shift was compared for V.", "limits": "There is no silicon channel, gate metal or fixed charge, and the layer was put at the interface by hand. The potentials have no explicit long-range electrostatics. PET-MAD's energies favour large dipoles more than r²SCAN's do, so it probably exaggerates differences between layers. The slab's free faces can set its gap. The melt's height is fixed by an assumed volume for each oxide, which the added thickness mostly repeats.", "note": "This is one small glass. Its step scatters from glass to glass by 0.6 to 1.2 V, depending on the layer, so only the mean of many is a prediction. A state's shares are as the DFT code divides it among the atoms, and another division would give other shares.", "zero_of_the_shifts": "The blank only adds HfO₂ to HfO₂, which should shift nothing, yet its vacuum step lies 0.26 ± 0.05 V from that of the stack with no layer, for an unknown cause. So the zero of these shifts is unsure by about that much, and those from the blank were mostly more negative than the measured ones.", "threshold_shift_of_all_cells_V": {"mean": 0.004, "standard_error": 0.084, "cells": 123, "mean_from_the_stack_with_no_layer": 0.261}, "r2SCAN": {"vacuum_step_hafnia_less_silica_eV": -1.147, "slab_gap_eV": 2.132, "highest_filled_state_shares": {"Si": 0.02, "O": 0.92, "Hf": 0.01, "Be": 0.04, "V": 0.01}, "lowest_empty_state_shares": {"Si": 0.0, "O": 0.26, "Hf": 0.04, "Be": 0.0, "V": 0.7}, "threshold_shift_V": -0.258, "largest_force_left_eV_per_angstrom": 0.112, "dopants": {"Be": {"effective_coordination_number": 3.2, "oxygen_bond_angstrom": 1.596, "share_of_its_oxygens_on_Si": 0.25, "share_of_its_oxygens_on_Hf": 0.67}, "V": {"effective_coordination_number": 3.77, "oxygen_bond_angstrom": 1.713, "share_of_its_oxygens_on_Si": 0.12, "share_of_its_oxygens_on_Hf": 0.69}}, "Si_O_Si_bridges": 44, "oxygens_on_one_Si": 8, "O_O_bonds": 0}, "structure_from_the_learned_potentials": {"cell_angstrom": [10.5, 10.5, 29.0], "elements": "Si O Si O O Si Si O Si O O O O Si O Si O O O O Si O Si O O Si Si Si O O O O Si O O Si O O O Si O O O Si O Si O O O O O O O Si Si O O O O O O O Si Si Si O Si O O Si O O O Hf O O O Hf Hf O Hf O O O O O O O O O O Hf O O O Hf O O O Hf O O O O O Hf O O O Hf O Hf O Hf Hf O Hf O O O O O Hf Hf O Hf Hf O O O Hf O Hf Hf O O Hf O O O Hf O Hf Hf O O O O Be O Be O O O V O V V O O O V O Be O Be", "tags": "0000110001101111111110100001111010101101010011010100110011100000000011001221112122121221222111111121221122212212212212111222111122122112212221111111111111111111111111", "positions_angstrom": [[4.75, 7.036, 8.77], [2.42, 5.132, 6.024], [0.911, 1.338, 6.289], [9.968, 1.146, 5.52], [8.299, 0.846, 12.128], [7.214, 5.537, 9.455], [4.015, 5.354, 6.402], [6.361, 6.863, 8.98], [9.177, 10.267, 5.953], [10.288, 7.832, 10.124], [5.664, 0.197, 11.858], [8.077, 5.046, 8.123], [2.251, 3.216, 13.288], [4.233, 0.51, 11.12], [6.162, 4.637, 10.335], [0.232, 7.516, 11.683], [2.395, 4.163, 10.73], [10.353, 5.922, 12.079], [4.538, 0.727, 9.532], [2.078, 8.862, 9.462], [1.554, 4.727, 9.474], [4.184, 5.686, 8.011], [2.917, 8.366, 10.77], [8.884, 2.545, 8.235], [4.571, 6.675, 5.614], [6.017, 2.934, 6.377], [1.333, 4.062, 6.618], [6.85, 1.198, 11.457], [4.343, 7.298, 13.728], [6.94, 4.805, 13.081], [3.389, 9.711, 11.494], [9.097, 10.41, 7.593], [9.331, 2.87, 15.801], [2.568, 8.235, 5.633], [3.503, 1.86, 11.578], [8.727, 3.839, 7.262], [9.96, 8.322, 12.858], [7.078, 1.156, 9.845], [7.56, 3.459, 6.172], [9.611, 4.814, 11.102], [10.188, 4.301, 6.624], [6.407, 2.625, 11.924], [1.618, 2.688, 5.783], [0.97, 7.788, 8.986], [1.664, 6.309, 9.119], [9.697, 1.663, 11.561], [4.386, 8.223, 7.71], [0.176, 0.969, 12.613], [6.209, 0.022, 7.629], [9.886, 1.05, 10.079], [0.701, 8.116, 7.451], [10.209, 9.089, 5.433], [10.496, 4.498, 9.803], [3.167, 3.398, 11.94], [6.171, 10.5, 5.999], [0.667, 1.459, 7.889], [8.356, 5.687, 10.604], [4.459, 4.272, 12.293], [4.107, 7.4, 10.221], [5.818, 1.536, 5.538], [7.659, 10.104, 5.423], [1.819, 3.884, 8.139], [4.148, 8.184, 6.087], [5.887, 1.155, 8.739], [1.2, 8.951, 6.147], [4.926, 4.071, 5.984], [9.696, 1.158, 8.479], [5.078, 9.391, 5.498], [9.429, 3.28, 11.711], [6.046, 4.199, 11.94], [1.77, 10.483, 6.159], [5.759, 2.565, 7.948], [4.31, 7.496, 19.257], [4.326, 2.542, 23.153], [0.325, 9.546, 21.564], [6.798, 4.332, 19.954], [1.587, 0.791, 19.822], [5.424, 9.521, 19.405], [6.992, 7.792, 22.05], [2.721, 4.312, 15.736], [4.328, 6.041, 23.152], [3.182, 0.793, 23.574], [3.483, 7.351, 16.383], [5.624, 7.791, 23.522], [2.061, 5.744, 18.16], [0.328, 6.044, 21.564], [5.576, 9.545, 21.566], [9.456, 4.272, 19.638], [0.373, 4.292, 23.519], [8.102, 2.542, 21.761], [8.104, 6.043, 21.759], [9.454, 10.38, 13.836], [6.742, 7.928, 19.888], [9.478, 7.655, 19.414], [7.759, 9.419, 14.67], [5.474, 5.893, 19.471], [9.204, 1.508, 14.956], [6.367, 0.738, 19.911], [8.432, 4.292, 23.572], [0.309, 5.993, 19.387], [5.573, 2.544, 21.566], [3.184, 7.793, 23.574], [6.518, 1.012, 15.881], [1.498, 7.815, 19.866], [0.322, 2.541, 21.561], [9.577, 2.541, 23.149], [3.181, 4.293, 23.577], [9.542, 0.939, 19.694], [5.623, 4.291, 23.522], [9.58, 9.541, 23.152], [3.693, 9.753, 18.406], [9.577, 6.041, 23.149], [0.376, 0.793, 23.521], [1.018, 5.566, 16.251], [1.74, 4.293, 22.048], [2.854, 9.543, 21.762], [2.545, 1.017, 17.888], [5.576, 6.042, 21.565], [1.246, 9.759, 17.779], [6.336, 7.473, 15.65], [1.499, 4.317, 20.031], [8.434, 0.794, 23.577], [4.328, 9.543, 23.151], [6.99, 0.792, 22.051], [9.27, 9.621, 17.814], [0.028, 9.782, 19.498], [7.938, 7.868, 18.176], [7.003, 6.054, 18.023], [2.851, 2.543, 21.764], [2.855, 6.041, 21.762], [5.622, 2.604, 19.331], [5.624, 0.794, 23.523], [1.74, 0.792, 22.047], [2.67, 7.981, 18.152], [1.742, 2.868, 18.142], [8.102, 9.543, 21.768], [1.742, 7.792, 22.048], [4.85, 9.625, 15.238], [8.433, 7.79, 23.576], [0.375, 7.794, 23.52], [6.99, 4.292, 22.048], [9.933, 5.477, 17.517], [8.147, 4.299, 18.06], [0.119, 2.601, 19.421], [6.794, 2.926, 17.842], [9.482, 2.725, 17.427], [0.214, 9.637, 15.196], [6.536, 9.362, 17.656], [2.586, 4.294, 18.822], [8.905, 7.794, 16.308], [9.828, 6.831, 13.815], [0.327, 3.573, 15.38], [1.852, 7.632, 11.754], [8.269, 4.08, 15.549], [4.686, 7.798, 15.189], [4.213, 4.366, 19.17], [1.996, 3.019, 15.013], [6.449, 9.954, 15.853], [0.882, 7.53, 17.052], [0.528, 6.434, 14.655], [2.372, 1.563, 15.789], [10.308, 8.822, 16.613], [8.39, 6.522, 14.197], [7.777, 7.656, 15.015], [4.269, 1.706, 18.288], [7.803, 5.087, 14.297]]}, "structure_after_r2SCAN": {"cell_angstrom": [10.5, 10.5, 29.0], "elements": "Si O Si O O Si Si O Si O O O O Si O Si O O O O Si O Si O O Si Si Si O O O O Si O O Si O O O Si O O O Si O Si O O O O O O O Si Si O O O O O O O Si Si Si O Si O O Si O O O Hf O O O Hf Hf O Hf O O O O O O O O O O Hf O O O Hf O O O Hf O O O O O Hf O O O Hf O Hf O Hf Hf O Hf O O O O O Hf Hf O Hf Hf O O O Hf O Hf Hf O O Hf O O O Hf O Hf Hf O O O O Be O Be O O O V O V V O O O V O Be O Be", "tags": "0000110001101111111110100001111010101101010011010100110011100000000011001221112122121221222111111121221122212212212212111222111122122112212221111111111111111111111111", "positions_angstrom": [[4.75, 7.036, 8.77], [2.42, 5.132, 6.024], [0.911, 1.338, 6.289], [9.968, 1.146, 5.52], [8.309, 0.916, 12.11], [7.226, 5.553, 9.442], [4.015, 5.354, 6.402], [6.361, 6.863, 8.98], [9.177, 10.267, 5.953], [10.285, 7.851, 10.107], [5.662, 0.253, 11.876], [8.077, 5.046, 8.123], [2.216, 3.351, 13.205], [4.233, 0.545, 11.126], [6.192, 4.626, 10.304], [0.231, 7.566, 11.669], [2.448, 4.197, 10.674], [10.345, 5.982, 12.07], [4.54, 0.739, 9.536], [2.08, 8.869, 9.452], [1.563, 4.75, 9.455], [4.184, 5.686, 8.011], [2.924, 8.392, 10.762], [8.884, 2.545, 8.235], [4.571, 6.675, 5.614], [6.017, 2.934, 6.377], [1.333, 4.062, 6.618], [6.847, 1.249, 11.461], [4.314, 7.538, 13.554], [6.956, 4.935, 13.014], [3.384, 9.746, 11.479], [9.097, 10.41, 7.593], [9.352, 3.076, 15.726], [2.568, 8.235, 5.633], [3.52, 1.906, 11.582], [8.727, 3.839, 7.262], [9.964, 8.431, 12.804], [7.069, 1.189, 9.851], [7.56, 3.459, 6.172], [9.611, 4.885, 11.089], [10.188, 4.301, 6.624], [6.443, 2.679, 11.951], [1.618, 2.688, 5.783], [0.97, 7.788, 8.986], [1.681, 6.324, 9.097], [9.685, 1.746, 11.522], [4.386, 8.223, 7.71], [0.2, 1.111, 12.572], [6.209, 0.022, 7.629], [9.882, 1.066, 10.074], [0.701, 8.116, 7.451], [10.209, 9.089, 5.433], [10.511, 4.542, 9.808], [3.191, 3.453, 11.9], [6.171, 10.5, 5.999], [0.667, 1.459, 7.889], [8.365, 5.756, 10.574], [4.482, 4.317, 12.271], [4.113, 7.418, 10.218], [5.818, 1.536, 5.538], [7.659, 10.104, 5.423], [1.819, 3.884, 8.139], [4.148, 8.184, 6.087], [5.887, 1.155, 8.739], [1.2, 8.951, 6.147], [4.926, 4.071, 5.984], [9.696, 1.158, 8.479], [5.078, 9.391, 5.498], [9.389, 3.352, 11.676], [6.068, 4.247, 11.919], [1.77, 10.483, 6.159], [5.759, 2.565, 7.948], [4.347, 7.791, 19.086], [4.332, 2.862, 23.022], [0.332, 9.865, 21.434], [6.823, 4.641, 19.818], [1.601, 1.096, 19.69], [5.452, 9.841, 19.261], [6.998, 8.111, 21.92], [2.754, 4.523, 15.612], [4.335, 6.36, 23.021], [3.189, 1.112, 23.444], [3.415, 7.631, 16.204], [5.631, 8.11, 23.392], [2.116, 6.021, 18.039], [0.334, 6.364, 21.434], [5.583, 9.864, 21.436], [9.473, 4.574, 19.54], [0.38, 4.611, 23.389], [8.108, 2.861, 21.631], [8.111, 6.362, 21.629], [9.498, 10.546, 13.802], [6.756, 8.253, 19.758], [9.487, 7.932, 19.312], [7.757, 9.619, 14.544], [5.49, 6.189, 19.34], [9.262, 1.684, 14.923], [6.387, 1.045, 19.774], [8.439, 4.612, 23.442], [0.336, 6.298, 19.261], [5.58, 2.863, 21.435], [3.191, 8.113, 23.443], [6.514, 1.248, 15.675], [1.529, 8.119, 19.738], [0.329, 2.86, 21.431], [9.584, 2.86, 23.018], [3.188, 4.612, 23.447], [9.57, 1.235, 19.575], [5.63, 4.611, 23.391], [9.587, 9.861, 23.022], [3.703, 10.045, 18.288], [9.584, 6.36, 23.019], [0.382, 1.113, 23.391], [1.068, 5.791, 16.167], [1.747, 4.612, 21.918], [2.861, 9.863, 21.632], [2.566, 1.303, 17.787], [5.583, 6.361, 21.434], [1.258, 10.03, 17.643], [6.281, 7.722, 15.488], [1.523, 4.627, 19.902], [8.441, 1.114, 23.446], [4.334, 9.862, 23.021], [6.997, 1.112, 21.92], [9.281, 9.891, 17.708], [0.047, 10.083, 19.38], [7.956, 8.163, 18.076], [7.031, 6.352, 17.895], [2.858, 2.863, 21.633], [2.862, 6.361, 21.632], [5.644, 2.903, 19.196], [5.631, 1.113, 23.393], [1.747, 1.111, 21.917], [2.7, 8.273, 18.027], [1.778, 3.169, 18.02], [8.109, 9.862, 21.638], [1.749, 8.112, 21.918], [4.827, 9.866, 15.063], [8.44, 8.109, 23.446], [0.382, 8.113, 23.39], [6.997, 4.612, 21.918], [9.968, 5.707, 17.399], [8.165, 4.592, 17.964], [0.139, 2.905, 19.3], [6.825, 3.21, 17.714], [9.504, 2.982, 17.35], [0.296, 9.798, 15.099], [6.536, 9.635, 17.489], [2.617, 4.582, 18.704], [8.903, 8.061, 16.197], [9.815, 7.034, 13.811], [0.342, 3.794, 15.294], [1.852, 7.652, 11.73], [8.287, 4.267, 15.437], [4.637, 8.044, 15.021], [4.238, 4.661, 19.046], [2.001, 3.224, 14.931], [6.43, 10.187, 15.681], [0.852, 7.753, 17.041], [0.55, 6.68, 14.601], [2.374, 1.769, 15.696], [10.342, 9.057, 16.539], [8.376, 6.698, 14.157], [7.758, 7.86, 14.931], [4.292, 1.994, 18.166], [7.81, 5.254, 14.224]]}, "run_times": ["melt and quench of 2 cells with the learned potential PET-MAD, 64 runs (166 atoms): 1,975 to 5,824 s each on 4 vCPUs (AMD EPYC, Intel Xeon).", "r²SCAN relaxation, 127 runs (166 atoms): 112 to 1,187 s each on 16 vCPUs (AMD EPYC, Intel Xeon).", "HSE06 single point, 4 runs (166 atoms): 580 to 856 s each on 16 vCPUs (AMD EPYC, Intel Xeon)."]}